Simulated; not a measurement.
{"formula": "Rh4Zn3Ga", "space_group": "I4/mmm", "property": "plasma frequency and Fermi velocity", "method": {"name": "r²SCAN", "program": "The DFT code and BoltzTraP2 26.3.1", "known_error": "In our tests on 28 metals, its plasma frequencies missed the measured ones by 13% in the median and were mostly too high, most of all in the magnets Fe and FeSn, at 1.7 and 2.6 times the measured."}, "notes": ["BoltzTraP2 interpolated the bands from 1183 irreducible k-points. The sums over the Fermi surface are at 300 K, without spin–orbit coupling. The plasma frequency is Drude's, unscreened. All electrons are taken to have one mean free path λ, which isn't calculated. Correlations that make electrons heavier are left out."], "structure": {"cell": {"a": 4.222, "c": 11.947}, "sites": [["Rh", "8g", 0, 0.5, 0.1238], ["Zn", "2a", 0, 0, 0], ["Zn", "4e", 0, 0, 0.2483], ["Ga", "2b", 0, 0, 0.5]], "relaxed_in": "r²SCAN", "starting_structure": "a calculated one from the Alexandria database"}, "values": {"plasma_frequency_eV": 6.65, "rms_fermi_velocity_1e5_m_per_s": 7.85, "resistivity_times_mean_free_path_1e-16_ohm_m2": 9.11, "lowest_plasma_frequency_eV": 6.49, "highest_plasma_frequency_eV": 6.72, "resistivity_times_mean_free_path_along_best_axis_1e-16_ohm_m2": 8.83, "resistivity_times_mean_free_path_along_worst_axis_1e-16_ohm_m2": 9.73}, "ground_state": {"method": "r²SCAN", "program": "dft", "energy_above_hull_meV_per_atom": 0, "magnetic_order": "none"}, "notes_on_the_results": {"notes": ["The plasma frequency is 6.72 eV in the ab plane and 6.49 along c, with a root mean square of 6.65. On their own k-mesh, these sums have 0.37 states per eV and atom at the Fermi level.", "The resistivity times λ is 8.83 × 10⁻¹⁶ Ω m² in the ab plane and 9.73 along c, with a harmonic mean of 9.11."]}, "run_times": {"this_property": ["r²SCAN single point with band energies, 2 runs (8 atoms, 400 k-points): 18 s (bands at 87 k-points) and 26 s (bands at 180 k-points) on 4 vCPUs (AMD EPYC).", "r²SCAN single point with band energies, 5 runs (8 atoms, 400 k-points): from 8 s (bands at 320 k-points) to 16 s (bands at 1,183 k-points) on 16 vCPUs, summing to 54 s.", "BoltzTraP2, band interpolation and Boltzmann transport, 4 runs (8 atoms, 8 bands): from 20 s (525 irreducible k-points) to 27 s (1,183 irreducible k-points) on 4 vCPUs (AMD EPYC), summing to 89 s.", "Together these used 23 vCPU-minutes."]}}